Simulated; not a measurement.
{"material": "amorphous Si₄₀Al₃₁Ti₁₉B₁₀ oxide", "nominal_atomic_percent": {"Al": 11.09, "B": 3.58, "O": 64.22, "Si": 14.31, "Ti": 6.8}, "how_its_cells_were_made": "The learned potential PET-MAD-S 1.6 cooled 6 melts of about 99 atoms (starting temperature 3900 to 4400 K) at 110 to 120 K/ps, with its pressure corrected to DFT's, to 45% of their starting temperature, and then to 300 K in a few ps. VASP, in r²SCAN+rVV10 without spin, then relaxed each glass's atoms and volume at 0 K. Springs kept the hot anions from pairing. So fast a quench leaves more disorder than a real glass has, and the composition may really crystallise or unmix.", "cell": "Number 5 of 6. One cell's values scatter about the glass's.", "atoms_in_the_cell": {"Al": 11, "B": 3, "O": 63, "Si": 14, "Ti": 7}, "structure": {"method": "A learned potential's quench, last relaxed in r²SCAN+rVV10 by our DFT code.", "cubic_cell_side_angstrom": 10.731, "positions_angstrom": {"Al": [[0.31, 5.08, 7.62], [4.23, 4.46, 0.49], [8.79, 7.05, 6.77], [5.8, 10.67, 6.31], [3.61, 1.26, 5.22], [5.36, 3.68, 8.47], [1.81, 6.43, 10.05], [1.34, 2.39, 4.07], [2.55, 6.18, 1.74], [2.92, 6.99, 7.25], [7.34, 4.52, 10.03]], "B": [[8.71, 3.05, 0.51], [0.13, 2.26, 1.17], [9.83, 2.39, 7.54]], "O": [[2.59, 2.76, 5.69], [0.14, 3.25, 7.86], [4.09, 5.18, 2.21], [5.77, 6.42, 3.94], [2.23, 7.57, 8.8], [7.33, 4.69, 5.57], [9.53, 2.45, 1.43], [3.2, 0.57, 1.02], [9.83, 9.06, 2.74], [1.61, 9.15, 3.61], [7.81, 7.22, 2.39], [0.95, 9.69, 8.23], [8.99, 3.74, 10.14], [8.53, 7.27, 5.03], [6.55, 1.27, 2.53], [5.51, 4.52, 10.02], [1.08, 2.32, 2.14], [10.5, 7.38, 7.28], [0.52, 2.04, 10.6], [4.87, 9.89, 2.46], [0.46, 0.91, 4.25], [4.33, 4.06, 7.18], [0.85, 9.82, 0.17], [0.14, 9.47, 5.69], [9.04, 5.07, 3.18], [4.61, 6.91, 7.53], [8.88, 2.82, 6.65], [4.42, 0.99, 6.86], [1.32, 7.23, 0.87], [2.53, 7.81, 5.8], [6.56, 3.94, 3.1], [1.31, 5.0, 2.19], [9.67, 1.17, 8.1], [3.24, 5.88, 0.1], [0.96, 5.09, 9.31], [0.65, 6.76, 4.22], [7.19, 9.79, 3.79], [7.26, 7.1, 7.53], [9.52, 7.81, 0.34], [5.26, 0.57, 4.68], [5.71, 8.96, 6.27], [7.32, 3.09, 0.76], [9.09, 9.41, 7.52], [5.86, 8.91, 8.81], [2.53, 10.68, 5.46], [5.52, 10.6, 0.06], [7.82, 10.61, 9.49], [7.07, 8.64, 0.4], [7.26, 0.54, 6.99], [3.45, 8.86, 0.3], [0.49, 3.82, 4.59], [2.76, 3.39, 0.14], [9.3, 5.31, 7.16], [7.59, 6.03, 0.03], [3.63, 5.02, 4.84], [5.03, 2.08, 9.06], [2.49, 2.2, 8.42], [3.38, 10.59, 9.0], [3.11, 7.06, 3.3], [4.82, 2.9, 1.41], [3.1, 1.94, 3.51], [7.11, 4.09, 8.18], [2.02, 5.29, 6.89]], "Si": [[5.97, 10.71, 3.32], [5.86, 7.92, 7.49], [3.12, 4.22, 6.16], [8.1, 4.2, 6.87], [10.66, 9.01, 7.22], [4.28, 10.06, 0.94], [7.99, 7.37, 0.75], [6.59, 9.68, 10.01], [3.84, 1.27, 8.38], [8.42, 0.1, 7.99], [6.32, 2.77, 2.03], [1.17, 10.31, 4.75], [1.94, 7.72, 4.33], [4.32, 5.88, 3.67]], "Ti": [[1.43, 3.12, 9.52], [0.12, 5.16, 3.49], [0.11, 8.62, 1.24], [8.4, 8.44, 3.63], [2.17, 9.41, 9.61], [3.0, 2.16, 1.67], [7.4, 5.39, 3.87]]}}, "density": {"method": "The volume that VASP's r²SCAN+rVV10 gave after the learned potential's quench.", "known_error": "It was 4% from the measured density (root mean square) in 45 oxide glasses and dense films.", "g_per_cm3": 2.78}, "thermal_conductivity": {"method": "Calculated by the harmonic theory of Allen and Feldman, in r²SCAN+rVV10 without spin, by our plane-wave PAW DFT code. That relaxed the cell's atoms again at its volume, to 0.003 eV/Å, and found its force constants by perturbation theory, at 500 eV and Γ. They were interpolated to 4×4×4 wavevectors, with the long-ranged forces of the Born charges. A mode's diffusivity sums its couplings to the others by the heat flux, and we gave that sum's delta function a Gaussian's standard deviation of 1.5 meV, which is four spacings of the lower half of the modes. The modes have Bose–Einstein statistics, and the structure is frozen at every temperature. Anharmonicity, the long free paths of sound waves, any electrons' heat and a film's interfaces are left out.", "known_error": "It usually reads low, and it failed its check on films. For about 55 bulk oxide glasses at room temperature, it gave a median 0.8 of the measured value, and 0.65 to 1.1 for eight in ten. About a quarter of those were measured as diffusivities, which we multiplied by our own heat capacities. For 19 oxide and nitride films the median was 0.8 too, but that range was 0.5 to 1.6, and it predicted the changes between one laboratory's films no better than assuming none. In–Zn and In–Ga–Zn oxides read 0.45 to 0.75, and no oxide of Hf or Zr could be checked. Other temperatures are nearly unchecked, and the cold values can be much lower still, as Si₃N₄'s was at 100 K.", "cautions": ["Some of these results are doubtful; see the notes after them."], "at_300_k_w_per_m_k": 1.06, "along_x_y_and_z_at_300_k_w_per_m_k": [1.11, 1.05, 1.03], "by_temperature_w_per_m_k": {"100 K": 0.521, "150 K": 0.727, "200 K": 0.875, "250 K": 0.982, "300 K": 1.06, "400 K": 1.17, "500 K": 1.23, "600 K": 1.27}, "notes_on_the_results": {"cautions": ["In this cell, some interpolated modes away from Γ are imaginary, and are left out.", "In this cell, halving or doubling the Gaussian changes the value at 100 K by 10%."]}}, "dielectric_response": {"method": "Perturbation theory in r²SCAN+rVV10 by our DFT code, on a shifted 2×2×2 mesh, with the ions' part from the harmonic modes at Γ. One soft mode can dominate that part in a cell.", "known_error": "These weren't themselves checked against measurements. In 356 oxide cells both constants were a median 2% above those of a method in VASP, whose static constant erred by about 25% against measured oxides. That one was 1.6 to 1.8 times too high for five of nine films with much La or Zr, and only 0.4 to 0.6 of the four highest measured constants, those of Nb₂O₅, SrTa₂O₆, LaLuO₃ and a bismuth borate.", "electronic_dielectric_constant": 2.85, "static_dielectric_constant": 7.26, "mean_born_charges_e": {"Al": 2.9, "B": 2.24, "O": -1.84, "Si": 3.47, "Ti": 4.13}}, "run_times": ["r²SCAN+rVV10 relaxation, perturbation theory with a field and Allen–Feldman sums in our DFT code (98 atoms): 406 s on 16 vCPUs (AMD EPYC)."]}